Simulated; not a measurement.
{"material": "amorphous SiO₂/largely crystalline HfO₂ with an oxide layer of 75% Al and 25% Ca", "family": "dipole layers between amorphous silica and largely crystalline hafnia", "design": {"dopant": "Ca", "codopant": "Al", "share": 75}, "added_cations_1e14_per_cm2": {"Al": 5.44, "Ca": 1.81}, "method": "Learned potentials made this structure. NEP89 quenched the two films, and PET-MAD relaxed them, and then, with every mass set to 25 u, melted the middle of the stack at 5000 K, held it at 3200 K for 4.5 ps, cooled it to 1400 K in 9 ps and then to 100 K, and relaxed it. r²SCAN at 500 eV (PAW, Γ point, dipole correction) then relaxed it for up to 12 steps, towards 0.12 eV/Å. Atoms tagged 0 stayed where the potentials put them, and those tagged 2 moved as one body. The undoped stacks' and crystalline oxides' values were calculated beforehand in the DFT code, with the same PAW files. A threshold shift is the vacuum step of a blank, which is the same stack with a layer of HfO₂, less this stack's.", "check_against_measurements": "This method missed its check: for six elements, differences between mean shifts were 0.32 V off, where 0.25 was allowed and predicting no change gives 0.44. That supports a large change's direction, and not its size. The other quantities are unchecked. Measured with Al alone, in other stacks: +40 mV for each 10¹⁴/cm² (Suarez-Segovia et al., IEEE Electron Device Letters), and +0.12 V for 0.56 nm of its oxide (Zheng et al., IEEE Transactions on Electron Devices, 2022). No measured shift was compared for Ca.", "limits": "There is no silicon channel, gate metal or fixed charge, and the layer was put at the interface by hand. The potentials have no explicit long-range electrostatics. PET-MAD's energies favour large dipoles more than r²SCAN's do, so it probably exaggerates differences between layers. The slab's free faces can set its gap. The melt's height is fixed by an assumed volume for each oxide, which the added thickness mostly repeats.", "note": "This is one small glass. Its step scatters from glass to glass by 0.6 to 1.2 V, depending on the layer, so only the mean of many is a prediction. A state's shares are as the DFT code divides it among the atoms, and another division would give other shares.", "zero_of_the_shifts": "The blank only adds HfO₂ to HfO₂, which should shift nothing, yet its vacuum step lies 0.26 ± 0.05 V from that of the stack with no layer, for an unknown cause. So the zero of these shifts is unsure by about that much, and those from the blank were mostly more negative than the measured ones. This layer's mean shift is negative from the blank and positive from the stack with no layer, so the calculation doesn't show which way it moves a threshold.", "threshold_shift_of_all_cells_V": {"mean": -0.211, "standard_error": 0.076, "cells": 126, "mean_from_the_stack_with_no_layer": 0.06}, "r2SCAN": {"vacuum_step_hafnia_less_silica_eV": -1.407, "slab_gap_eV": 4.265, "highest_filled_state_shares": {"Si": 0.01, "O": 0.96, "Hf": 0.03, "Al": 0.0, "Ca": 0.0}, "lowest_empty_state_shares": {"Si": 0.0, "O": 0.4, "Hf": 0.6, "Al": 0.0, "Ca": 0.0}, "threshold_shift_V": -0.121, "largest_force_left_eV_per_angstrom": 0.118, "dopants": {"Al": {"effective_coordination_number": 3.99, "oxygen_bond_angstrom": 1.772, "share_of_its_oxygens_on_Si": 0.36, "share_of_its_oxygens_on_Hf": 0.73}, "Ca": {"effective_coordination_number": 4.01, "oxygen_bond_angstrom": 2.277, "share_of_its_oxygens_on_Si": 0.25, "share_of_its_oxygens_on_Hf": 0.88}}, "Si_O_Si_bridges": 41, "oxygens_on_one_Si": 15, "O_O_bonds": 0}, "structure_from_the_learned_potentials": {"cell_angstrom": [10.5, 10.5, 29.0], "elements": "Si O O O O O O O O O Si O Si O O Si Si Si O O O O Si O O O O O Si O O Si O O O Si Si O O O O O O O O Si O Si O O Si Si Si O Si Si Si Si O O Si O O Si O O O Si O O Si O O O Hf Hf Hf O O Hf Hf O O O O Hf O O O Hf O O Hf O O O Hf O O Hf Hf Hf O Hf O O O O Hf O Hf O O O Hf Hf O O O O Hf O Hf O Hf O O O O Hf O O O O O O O Hf O O O O Hf Hf Al Al O O O O Al O O O O O Al O Ca O Al Al Ca", "tags": "1011111110001011000010010010010011111100010010001011111110001100110001112112111111112222111212121212212112212222211121222121221212221121112112221111111111111111111", "positions_angstrom": [[6.441, 4.421, 11.804], [1.604, 3.578, 8.867], [8.954, 1.811, 9.57], [9.923, 10.092, 12.55], [7.134, 5.843, 12.104], [8.396, 9.889, 10.269], [9.696, 2.053, 11.977], [5.192, 4.845, 10.838], [7.407, 0.008, 12.785], [5.848, 6.997, 9.23], [1.526, 3.075, 7.334], [8.261, 9.441, 5.602], [8.965, 2.875, 10.748], [1.726, 1.472, 7.268], [9.712, 6.254, 12.304], [5.771, 10.18, 12.738], [8.939, 3.014, 6.249], [4.393, 4.19, 7.276], [9.164, 0.213, 7.726], [5.529, 4.785, 6.217], [0.698, 0.337, 10.364], [5.599, 0.946, 6.431], [9.341, 0.075, 6.108], [0.705, 4.703, 13.564], [7.541, 5.536, 7.787], [2.897, 3.779, 6.67], [3.668, 6.376, 17.615], [0.413, 10.182, 5.846], [8.28, 0.438, 9.046], [5.45, 10.072, 11.124], [4.138, 5.215, 8.508], [7.196, 8.347, 6.235], [9.932, 4.077, 10.339], [8.097, 8.182, 12.175], [1.036, 8.177, 10.413], [9.906, 5.658, 13.804], [1.517, 9.548, 9.731], [3.481, 2.798, 13.289], [1.435, 9.415, 8.086], [3.192, 10.084, 6.198], [8.231, 4.339, 5.545], [0.277, 6.774, 14.737], [5.116, 2.912, 7.971], [6.744, 0.899, 8.761], [8.419, 6.761, 9.964], [7.1, 5.345, 6.227], [7.702, 2.66, 7.272], [7.386, 6.855, 8.731], [3.906, 1.525, 10.469], [7.171, 6.848, 5.547], [1.046, 4.189, 10.231], [4.69, 5.997, 9.786], [0.278, 0.824, 11.866], [7.493, 3.439, 11.035], [4.316, 0.016, 10.032], [8.358, 6.721, 11.579], [8.47, 9.688, 11.882], [1.708, 10.411, 6.83], [7.702, 8.119, 7.764], [9.097, 1.572, 5.457], [5.077, 6.167, 18.692], [6.124, 2.7, 19.845], [4.488, 10.1, 8.427], [6.295, 1.896, 7.569], [2.99, 9.662, 10.354], [1.583, 1.245, 12.73], [5.653, 8.899, 6.252], [4.717, 10.113, 6.818], [10.487, 3.394, 6.76], [1.319, 5.742, 10.211], [2.039, 6.977, 10.91], [3.564, 6.987, 10.343], [4.634, 6.0, 23.543], [8.792, 9.551, 19.63], [7.574, 4.279, 19.342], [6.073, 9.504, 22.016], [1.714, 3.118, 14.258], [3.392, 9.151, 19.026], [1.052, 5.948, 19.786], [7.788, 0.868, 19.263], [5.114, 9.768, 18.185], [6.237, 1.058, 17.89], [6.305, 6.006, 19.942], [9.009, 7.694, 17.881], [2.192, 6.002, 23.492], [0.822, 2.503, 22.011], [9.885, 9.502, 23.543], [4.958, 0.753, 21.725], [2.568, 7.721, 15.029], [10.117, 9.52, 18.03], [6.328, 9.6, 19.836], [10.207, 7.753, 21.728], [4.58, 7.901, 15.023], [4.959, 7.751, 21.73], [5.247, 3.194, 15.662], [10.208, 4.253, 21.727], [2.432, 7.448, 19.212], [2.192, 2.503, 23.484], [6.08, 3.712, 13.175], [8.738, 4.251, 23.12], [6.076, 2.502, 22.021], [3.981, 4.569, 16.371], [9.885, 6.002, 23.543], [7.64, 7.8, 19.455], [1.521, 2.465, 19.939], [4.958, 4.251, 21.729], [2.234, 0.75, 21.529], [8.684, 5.064, 14.523], [0.824, 6.003, 22.017], [2.192, 9.506, 23.49], [3.486, 4.25, 23.117], [7.443, 2.505, 23.499], [7.486, 4.248, 21.536], [8.798, 0.387, 17.47], [2.283, 4.236, 19.438], [10.027, 5.877, 18.198], [7.486, 0.758, 21.536], [3.788, 5.992, 19.866], [7.485, 7.752, 21.535], [4.633, 9.501, 23.54], [3.486, 0.75, 23.114], [1.078, 7.446, 17.579], [6.072, 6.001, 22.019], [0.088, 9.395, 16.003], [3.487, 7.751, 23.118], [7.443, 9.506, 23.49], [4.926, 9.292, 16.304], [2.236, 4.254, 21.53], [0.976, 9.383, 19.725], [8.738, 7.752, 23.119], [9.886, 2.501, 23.54], [10.207, 0.752, 21.725], [0.993, 0.915, 17.846], [3.938, 0.976, 18.696], [4.634, 2.5, 23.543], [8.681, 2.605, 19.43], [5.845, 7.65, 18.306], [2.163, 0.56, 19.421], [7.443, 6.003, 23.492], [5.352, 8.774, 13.434], [2.522, 2.888, 16.102], [2.236, 7.752, 21.534], [0.823, 9.502, 22.015], [8.739, 0.752, 23.119], [5.074, 2.574, 14.001], [1.016, 7.962, 15.846], [5.816, 4.881, 17.88], [3.758, 3.54, 18.298], [0.175, 2.296, 15.406], [2.198, 6.92, 12.486], [5.052, 2.307, 18.503], [0.878, 4.127, 17.891], [8.561, 4.71, 17.579], [2.772, 4.972, 14.821], [5.202, 6.086, 15.404], [5.201, 0.902, 13.585], [0.998, 2.513, 16.983], [8.828, 5.97, 19.78], [7.04, 4.748, 15.758], [1.831, 3.425, 11.384], [1.923, 6.253, 14.011], [2.918, 2.139, 11.743], [9.327, 0.544, 15.193]]}, "structure_after_r2SCAN": {"cell_angstrom": [10.5, 10.5, 29.0], "elements": "Si O O O O O O O O O Si O Si O O Si Si Si O O O O Si O O O O O Si O O Si O O O Si Si O O O O O O O O Si O Si O O Si Si Si O Si Si Si Si O O Si O O Si O O O Si O O Si O O O Hf Hf Hf O O Hf Hf O O O O Hf O O O Hf O O Hf O O O Hf O O Hf Hf Hf O Hf O O O O Hf O Hf O O O Hf Hf O O O O Hf O Hf O Hf O O O O Hf O O O O O O O Hf O O O O Hf Hf Al Al O O O O Al O O O O O Al O Ca O Al Al Ca", "tags": "1011111110001011000010010010010011111100010010001011111110001100110001112112111111112222111212121212212112212222211121222121221212221121112112221111111111111111111", "positions_angstrom": [[6.394, 4.389, 11.793], [1.604, 3.578, 8.867], [8.942, 1.815, 9.562], [9.888, 10.055, 12.508], [7.083, 5.818, 12.079], [8.375, 9.864, 10.247], [9.67, 2.022, 11.959], [5.152, 4.836, 10.831], [7.381, -0.024, 12.766], [5.848, 6.997, 9.23], [1.526, 3.075, 7.334], [8.261, 9.441, 5.602], [8.94, 2.869, 10.744], [1.726, 1.472, 7.268], [9.66, 6.234, 12.258], [5.743, 10.126, 12.687], [8.939, 3.014, 6.249], [4.393, 4.19, 7.276], [9.164, 0.213, 7.726], [5.529, 4.785, 6.217], [0.621, 0.308, 10.3], [5.599, 0.946, 6.431], [9.341, 0.075, 6.108], [0.591, 4.632, 13.46], [7.541, 5.536, 7.787], [2.897, 3.779, 6.67], [3.458, 6.25, 17.448], [0.413, 10.182, 5.846], [8.28, 0.438, 9.046], [5.437, 10.07, 11.074], [4.138, 5.215, 8.508], [7.196, 8.347, 6.235], [9.906, 4.072, 10.336], [8.037, 8.156, 12.165], [1.023, 8.171, 10.395], [9.803, 5.577, 13.731], [1.495, 9.541, 9.716], [3.446, 2.725, 13.211], [1.435, 9.415, 8.086], [3.192, 10.084, 6.198], [8.231, 4.339, 5.545], [0.161, 6.665, 14.68], [5.116, 2.912, 7.971], [6.744, 0.899, 8.761], [8.415, 6.755, 9.955], [7.1, 5.345, 6.227], [7.702, 2.66, 7.272], [7.386, 6.855, 8.731], [3.903, 1.548, 10.396], [7.171, 6.848, 5.547], [1.015, 4.188, 10.216], [4.684, 6.002, 9.779], [0.234, 0.781, 11.81], [7.466, 3.424, 11.031], [4.296, 0.025, 10.006], [8.304, 6.7, 11.561], [8.432, 9.651, 11.852], [1.708, 10.411, 6.83], [7.702, 8.119, 7.764], [9.097, 1.572, 5.457], [4.874, 6.08, 18.524], [5.921, 2.59, 19.62], [4.488, 10.1, 8.427], [6.295, 1.896, 7.569], [2.953, 9.703, 10.364], [1.572, 1.177, 12.623], [5.653, 8.899, 6.252], [4.717, 10.113, 6.818], [10.487, 3.394, 6.76], [1.302, 5.736, 10.164], [2.023, 6.964, 10.867], [3.55, 6.998, 10.313], [4.428, 5.908, 23.329], [8.593, 9.448, 19.434], [7.375, 4.182, 19.137], [5.866, 9.411, 21.802], [1.618, 3.039, 14.096], [3.178, 9.078, 18.818], [0.848, 5.862, 19.578], [7.59, 0.779, 19.057], [4.911, 9.684, 17.991], [6.053, 0.941, 17.682], [6.114, 5.91, 19.745], [8.794, 7.601, 17.671], [1.986, 5.91, 23.278], [0.616, 2.41, 21.797], [9.678, 9.41, 23.329], [4.752, 0.661, 21.511], [2.431, 7.662, 14.935], [9.922, 9.43, 17.85], [6.129, 9.506, 19.628], [10.001, 7.66, 21.514], [4.442, 7.801, 14.83], [4.753, 7.659, 21.516], [5.133, 3.082, 15.614], [10.002, 4.161, 21.513], [2.237, 7.372, 19.053], [1.986, 2.41, 23.27], [6.028, 3.658, 13.158], [8.532, 4.158, 22.906], [5.869, 2.41, 21.807], [3.833, 4.48, 16.24], [9.678, 5.909, 23.329], [7.437, 7.707, 19.245], [1.324, 2.377, 19.724], [4.752, 4.159, 21.515], [2.028, 0.658, 21.315], [8.569, 4.97, 14.411], [0.617, 5.911, 21.803], [1.986, 9.414, 23.276], [3.28, 4.158, 22.903], [7.237, 2.413, 23.285], [7.28, 4.155, 21.322], [8.631, 0.321, 17.291], [2.075, 4.145, 19.229], [9.827, 5.8, 18.001], [7.28, 0.665, 21.322], [3.607, 5.937, 19.706], [7.279, 7.66, 21.321], [4.427, 9.409, 23.326], [3.28, 0.658, 22.901], [0.884, 7.416, 17.431], [5.866, 5.909, 21.805], [-0.114, 9.317, 15.821], [3.281, 7.658, 22.904], [7.237, 9.413, 23.276], [4.787, 9.153, 16.127], [2.03, 4.161, 21.317], [0.779, 9.31, 19.54], [8.531, 7.659, 22.905], [9.68, 2.408, 23.326], [10.001, 0.659, 21.511], [0.822, 0.826, 17.635], [3.739, 0.894, 18.446], [4.427, 2.407, 23.329], [8.477, 2.512, 19.249], [5.626, 7.559, 18.137], [1.98, 0.472, 19.206], [7.237, 5.911, 23.278], [5.327, 8.695, 13.31], [2.387, 2.801, 15.948], [2.029, 7.659, 21.32], [0.617, 9.41, 21.801], [8.532, 0.659, 22.906], [5.006, 2.493, 13.946], [0.868, 7.92, 15.707], [5.627, 4.802, 17.702], [3.578, 3.453, 18.154], [0.062, 2.2, 15.189], [2.169, 6.873, 12.439], [4.872, 2.207, 18.25], [0.703, 4.049, 17.666], [8.378, 4.61, 17.393], [2.672, 4.882, 14.669], [5.068, 6.01, 15.26], [5.165, 0.822, 13.556], [0.841, 2.422, 16.778], [8.634, 5.877, 19.578], [6.879, 4.689, 15.603], [1.777, 3.407, 11.379], [1.808, 6.178, 13.932], [2.89, 2.118, 11.658], [9.143, 0.48, 15.02]]}, "run_times": ["melt and quench of 2 cells with the learned potential PET-MAD, 64 runs (163 atoms): 1,989 to 5,285 s each on 4 vCPUs (AMD EPYC, Intel Xeon).", "r²SCAN relaxation, 127 runs (163 atoms): 100 to 832 s each on 16 vCPUs (AMD EPYC, Intel Xeon).", "HSE06 single point, 4 runs (163 atoms): 403 to 799 s each on 16 vCPUs (AMD EPYC, Intel Xeon)."]}